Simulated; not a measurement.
{"formula": "C10H18MgN12O6", "space_group": "P-1", "property": "refractive index and optical absorption", "method": {"name": "r²SCAN+rVV10 by independent particles, moved to HSE06's gap, without excitons, local fields, phonons or spin–orbit coupling", "program": "dft", "known_error": "In our tests on three crystals of molecules or rare-gas atoms the refractive index was 6 to 9% too high, partly because their relaxed cells are denser than the measured ones."}, "notes": ["Local fields, which are strong in a molecule or a molecular ion, would lower the index most along its bonds, and can halve the birefringence, though they hardly changed a carbonate's.", "The onsets rest on HSE06's gap, which is too narrow in such crystals, and leave out excitons, which lower a real edge and so take back much of that error, or reverse it. In our two tests, that gap lay 0.3 and 0.4 eV above the measured edge of absorption.", "Coordinates of k are in the reciprocal axes of the conventional cell.", "The remaining notes are on the crystal's structure and ground state.", "In a crystal of molecules, the gap in r²SCAN+rVV10 was typically 35 to 45% narrower than by G₀W₀ in our tests."], "structure": {"cell": {"a": 7.652, "b": 7.791, "c": 8.494, "alpha": 62.24, "beta": 68.99, "gamma": 78.17}, "sites": [["Mg", "1a", 0, 0, 0], ["C", "2i", 0.177, 0.6356, 0.492], ["C", "2i", 0.2583, 0.5931, 0.7405], ["C", "2i", 0.3423, 0.7281, 0.3722], ["C", "2i", 0.4205, 0.6955, 0.62], ["C", "2i", 0.4585, 0.2609, 0.3059], ["O", "2i", 0.0543, 0.9801, 0.7517], ["O", "2i", 0.1245, 0.7227, 0.1098], ["O", "2i", 0.2556, 0.1116, 0.9012], ["N", "2i", 0.1374, 0.564, 0.6767], ["N", "2i", 0.2319, 0.1722, 0.2784], ["N", "2i", 0.2847, 0.1961, 0.3994], ["N", "2i", 0.3676, 0.2199, 0.1188], ["N", "2i", 0.4643, 0.758, 0.4351], ["N", "2i", 0.4881, 0.723, 0.8686], ["H", "2i", 0.0343, 0.0704, 0.2746], ["H", "2i", 0.0503, 0.6069, 0.1711], ["H", "2i", 0.0772, 0.6211, 0.4361], ["H", "2i", 0.1364, 0.0663, 0.6302], ["H", "2i", 0.2509, 0.7018, 0.0334], ["H", "2i", 0.2281, 0.5329, 0.8904], ["H", "2i", 0.3075, 0.1569, 0.9652], ["H", "2i", 0.3412, 0.148, 0.7733], ["H", "2i", 0.3753, 0.7805, 0.2224]], "relaxed_in": "r²SCAN+rVV10", "starting_structure": "a measured one from the Crystallography Open Database"}, "values": {"refractive_index_at_long_wavelengths": 1.75, "electronic_permittivity": 3.07, "refractive_index_at_589_nm": 1.8, "refractive_index_at_589_nm_by_polarisation": {"at 34° from b": 1.49, "at 54° from c": 1.84, "at 35° from a": 2.03}, "birefringence_at_long_wavelengths": 0.465, "birefringence_at_589_nm": 0.538, "abbe_number": 20, "onset_of_direct_absorption_at_1_per_μm_eV": 4.19, "onset_above_band_gap_eV": 0.08, "onset_of_direct_absorption_at_10_per_μm_eV": 4.29, "direct_absorption_at_589_nm_per_μm": 0, "efficiency_of_an_ideal_solar_cell_0.5_μm_thick_by_direct_absorption_percent": 0.0}, "ground_state": {"method": "r²SCAN+rVV10", "program": "dft", "energy_above_hull_meV_per_atom": 205, "magnetic_order": "none"}, "notes_on_the_results": {"notes": ["Every transition is moved up by 0.82 eV, which makes the least direct gap 4.12 eV, as in HSE06. That is also its band gap, to within 0.02 eV.", "The transition across r²SCAN+rVV10's least direct gap, at the zone-boundary point k = (0, 0, 0.5), is forbidden or nearly so: its Kane energy 2|p|²/m is under 0.01 eV. The first transition at that point whose mean Kane energy is 1 eV or more lies 0.18 eV higher.", "Some polarisation reaches 1 per μm at 4.16 eV, and at 4.36 eV all of them do, a spread of 0.21 eV. The first polarisation lies at 18° from c and the last nearly perpendicular to the ac plane, 89° apart.", "Up to 11 eV, the mean ε₂, smoothed by 0.1 eV, has 6 peaks, of which the lowest in energy and the most prominent are 5.1 at 4.4 eV, 2.2 at 5.1 eV, 2.0 at 6.3 eV and 3.3 at 7.1 eV.", "The remaining notes are on the crystal's structure and ground state.", "Its volume ends 10% smaller than in the measured structure from which it began. The calculation leaves out thermal and zero-point expansion."]}, "run_times": {"this_property": ["HSE06 single point with band energies (47 atoms, 18 k-points, bands at 6 k-points): 28 s on 16 vCPUs (Intel Xeon).", "r²SCAN+rVV10 single point with independent-particle optics (47 atoms, 48 k-points, 189 bands, k·p interpolation between the k-points): 59 s on 16 vCPUs (Intel Xeon).", "r²SCAN+rVV10 single point with independent-particle optics (47 atoms, 48 k-points, 1 k-point for the optics, 64 empty bands): 38 s on 16 vCPUs (Intel Xeon).", "Together these used 33 vCPU-minutes."]}}